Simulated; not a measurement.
{"formula": "SbNS2F6", "space_group": "C2/m", "property": "relaxed structure and formation energy", "method": {"name": "r²SCAN+rVV10", "program": "dft", "known_error": "On crystals of molecules or chains in our tests, it missed measured formation enthalpies by 0.07 eV per atom and volumes by 3% on average; but in 131 F-rich crystals, r²SCAN+rVV10, mostly without a U, made every volume smaller than the measured one, by 6% on average. Its competing phases and elements may have used any of our builds. Put on one zero, their energies agreed within 0.13 meV per atom in nine of ten, but about one magnetic run in fifty ended in another state."}, "notes": ["A learned potential took the relaxation's first steps, and DFT finished it. No distortion of lower symmetry was looked for, except any that an order of spins or orbitals brings, so the crystal may be unstable against one.", "The values with spin–orbit coupling rest on a further run, with no atom moved. All the others leave it out.", "The hull is built from a list of measured and predicted phases of these elements, in the same method. Most of those were relaxed by a learned potential and then loosely by DFT, which in a few left the potential's cell as it was.", "The cohesive energy is relative to free atoms, and not to free molecules.", "A label such as F1 counts that element's sites, in the structure's order.", "Our list of phases has no other structure of this formula, so none was compared.", "In a crystal of molecules, the gap in r²SCAN+rVV10 was typically 35 to 45% narrower than by G₀W₀ in our tests."], "values": {"formation_energy_eV_per_atom": -1.66, "energy_above_hull_meV_per_atom": 68, "cohesive_energy_eV_per_atom": 3.57, "band_gap_eV": 2.72, "gap_is_direct": false, "least_direct_gap_eV": 2.75, "density_g_per_cm3": 3.25, "volume_Å3_per_atom": 16.01, "magnetic_order": "none", "formation_energy_with_spin_orbit_eV_per_atom": -1.656, "band_gap_with_spin_orbit_eV": 2.71, "least_direct_gap_with_spin_orbit_eV": 2.74, "dimensions_of_bonding": 0, "is_polar": false, "nearest_neighbours_Å": {"N–S": 1.49, "Sb–F": 1.89}, "neighbours": {"Sb": "6 F (2 at 1.89 and 4 at 1.90 Å) [SbF₆ octahedron]", "N": "2 S at 1.49 Å (180° apart)", "S": "1 N at 1.49 Å", "F1": "1 Sb at 1.89 Å", "F2": "1 Sb at 1.90 Å"}, "lowest_mixture_of_other_formulas": [{"formula": "SbSF9", "space_group": "P2_1/c", "share_of_atoms": 0.373, "formation_energy_eV_per_atom": -2.2, "structure_is_by_analogy": true}, {"formula": "Sb2S19F12", "space_group": "P2_1/c", "share_of_atoms": 0.288, "formation_energy_eV_per_atom": -1.057, "structure_is_from": "the Materials Project"}, {"formula": "Sb11F43", "space_group": "P2_1/c", "share_of_atoms": 0.239, "formation_energy_eV_per_atom": -2.508, "structure_is_from": "the Materials Project"}, {"formula": "N2", "space_group": "P4_2/mnm", "share_of_atoms": 0.1, "formation_energy_eV_per_atom": -0.047, "structure_is_from": "the Materials Project"}], "energy_above_that_mixture_meV_per_atom": 68}, "structure": {"cell": {"a": 9.552, "b": 6.408, "c": 5.233, "beta": 90.51}, "sites": [["Sb", "2a", 0, 0, 0], ["N", "2d", 0, 0.5, 0.5], ["S", "4i", 0.3604, 0, 0.3705], ["F", "4i", 0.1092, 0, 0.7], ["F", "8j", 0.1181, 0.2087, 0.142]], "relaxed_in": "r²SCAN+rVV10", "before_relaxation": {"source": "a calculated one from the Materials Project", "space_group": "C2/m", "cell": {"a": 9.81, "b": 6.933, "c": 5.512, "beta": 91.68}, "sites": [["Sb", "2a", 0, 0, 0], ["N", "2d", 0, 0.5, 0.5], ["S", "4i", 0.3598, 0, 0.3866], ["F", "4i", 0.1132, 0, 0.7219], ["F", "8j", 0.1137, 0.1957, 0.1489]]}}, "notes_on_the_results": {"notes": ["The strongest bonds, judged by their lengths, form separate SbF₆ and NS₂ groups, and the shortest contact between those is N–F at 2.88 Å.", "The formation energy is relative to rhombohedral Sb, N₂ molecules, orthorhombic S₈ and F₂ molecules.", "The relaxed crystal is itself among the listed phases, one from the Materials Project, and the Materials Project or the COD lists a sample in its space group.", "No moments survive from a start with parallel spins.", "The band gap is indirect, from the zone-boundary point k = (1, 0, 0) to the zone-boundary point k = (0.5, 0.5, −0.5). The least direct gap lies at the zone-boundary point k = (1, 0, 0). Here k is in the reciprocal axes of the conventional cell."]}, "run_times": {"relaxation_and_ground_state": ["r²SCAN+rVV10 single point, 2 runs (10 atoms): 5 s (32 k-points) and 8 s (50 k-points, spin-polarised) on 4 vCPUs (AMD EPYC).", "r²SCAN+rVV10 relaxation (10 atoms, 50 k-points, 9 steps): 17 s on 4 vCPUs (Intel Xeon).", "r²SCAN+rVV10 relaxation (10 atoms, 240 k-points, 2 steps): 4 s on 16 vCPUs (AMD EPYC).", "r²SCAN+rVV10 single point with band energies (10 atoms, 72 k-points, bands at 122 k-points): 5 s on 16 vCPUs (AMD EPYC).", "r²SCAN+rVV10 single point with band energies (10 atoms, 72 k-points, bands at 27 k-points): 7 s on 4 vCPUs (AMD EPYC).", "r²SCAN+rVV10+SOC single point with band energies (10 atoms, 32 k-points, bands at 10 k-points): 4 s on 16 vCPUs (AMD EPYC).", "Together these used 5.9 vCPU-minutes."]}}